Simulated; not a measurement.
{"formula": "WO2", "space_group": "P4_2/mnm", "property": "a calculation that gave no result", "of": {"calculation": "a search for hops corrected by DFT", "settings": {"ion": "O", "by": "interstitial", "directions": 1}}, "method": {"name": "a search for hops corrected by DFT, for the crystal as relaxed in r²SCAN+U (U = 3 eV on W)", "program": "UPET 0.3.1, and the DFT code"}, "notes": ["The remaining notes are on the crystal's structure and ground state.", "The magnetic orders were compared without spin–orbit coupling, which is strong on W, and can change which is lowest.", "r²SCAN+U can choose the wrong magnetic order, or give one to a crystal that really has none."], "caution": "The crystal's structure or ground state is in some doubt; see the notes after the results.", "structure": {"cell": {"a": 4.649, "c": 3.243}, "sites": [["W", "2a", 0, 0, 0], ["O", "4f", 0.3038, 0.3038, 0]], "relaxed_in": "r²SCAN+U (U = 3 eV on W)", "starting_structure": "a calculated one from the Materials Project"}, "ground_state": {"method": "r²SCAN+U", "program": "dft", "energy_above_hull_meV_per_atom": 0, "magnetic_order": "ferromagnetic"}, "notes_on_the_results": {"notes": ["No barrier is given for interstitial O, since DFT didn't settle the saddle in 10 steps from the learned potential's structure. The search ran in the learned potential PET-OMat, in a supercell of 48 atoms that repeats every 9.2 Å, with the crystal's lattice held. The interstitial is neutral, since the crystal is a metal. As the potential relaxes it in this supercell, without DFT, the interstitial is a pair of O atoms 2.19 Å apart that share one O site. Energies are counted from the interstitial's lowest form, and the potential's values, in the same supercell, are in brackets. Those values, all of the potential's other figures below and the lengths of the hops come from structures that the potential relaxed and DFT didn't. The hops calculated in r²SCAN+U are one in which 3 atoms move together, by 1.46, 0.97 and 0.97 Å, with its saddle at 0.51 eV (0.33); one in which 3 atoms move together, by 1.89, 0.97 and 0.97 Å, at 0.85 eV (0.31). DFT's steps broke off before they had settled the saddle at 0.85 eV, so that energy is only the last step's, and is no result. The potential's own energies, on structures that it relaxed and DFT didn't, give 0.31 eV in this supercell. Taken as they stand, DFT's give a path along ⟨110⟩ at 0.51 eV. That figure comes from a run that broke down, so it is no result. In the supercell the potential has 0.33 eV for the saddle that limits its own easiest path, and on the same structures, with no atom moved, a second potential, MACE-MPA-0, has 0.11 eV.", "The remaining notes are on the crystal's structure and ground state.", "One compound that might be among its lowest competing phases, W₈O₂₁ (from the Materials Project, space group Pbam, with 116 atoms in its primitive cell), went uncalculated, so the energy above the hull may be too low.", "The lowest calculated mixture of competing phases rests on the fitted energy of W, with which that metal's compounds are usually off by 0.1 eV for each of its atoms, and seldom by over 0.3. Alloys and other metal-rich compounds of W are left out in r²SCAN+U, and one of them might lower the mixture.", "The gap depends on the magnetic order: on the k-points of the final runs in r²SCAN+U, an order with opposed spins at +19.4 meV per W has a gap of about 0.6 eV, where the given order has none.", "The crystal comes out as a metal with its U, which suits insulators: a U favours moments, and an order of charges or orbitals that would open a gap can be missed.", "A U works against bonds between atoms of Mo or W, and favours moments in their place: in our tests with r²SCAN, it removed the pairs of MoO₂'s measured structure, and took the real La₂Mo₂O₇ from 9 to 67 meV per atom above the hull. Here such atoms have moments and lie near enough to bond, so those moments, the structure and any gap may be false, and the crystal may seem more stable than it is."]}, "run_times": {"this_calculation": ["The learned potential PET-OMat, relaxations and nudged elastic bands for an interstitial's hops, then single points of the smaller cell in MACE-MPA-0 (49 atoms, at least 2 paths, minima and saddles relaxed again with 289 atoms): 3.0 min on 16 vCPUs (AMD EPYC).", "The learned potential PET-OMat, finite-difference Hessian to precondition DFT's steps, 3 runs (49 atoms): 28 to 32 s each on 4 vCPUs (AMD EPYC), summing to 90 s.", "r²SCAN+U single point, 21 runs (49 atoms, 5×5×5 k-mesh, spin-polarised): 3.9 to 5.8 min each on 16 vCPUs (AMD EPYC), summing to 1.7 h.", "Together these used 27 vCPU-hours."]}}